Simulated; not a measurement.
{"formula": "InGaHfF6", "space_group": "C2", "property": "second-order optical susceptibility", "method": {"name": "r²SCAN perturbation theory to third order, for the electrons at low frequency with the ions held", "program": "The DFT code, with our own scripts for the figures over directions", "known_error": "In our tests on 17 crystals with gaps over 1.5 eV in r²SCAN, a main entry was typically 15% from the one measured with infrared light and at worst 3 times it, in NaNO₂, and small entries were far rougher."}, "notes": ["The response has local fields but no excitons, and keeps r²SCAN's own gap, which is about 4.1 eV on its k-mesh, though a mesh can miss the band edges.", "d is half of χ⁽²⁾, in Voigt's notation with x along a, y along b and z normal to both. Symmetry, and Kleinman's at low frequency, gives the entries that aren't listed, and all change sign in the inverted crystal.", "A powder's d is Kurtz and Perry's root mean square over orientations, which ignores phase matching. The largest d is a size, without its sign.", "Miller's ratio is the powder's d over the cube of the mean linear susceptibility.", "The values leave out spin–orbit coupling.", "The remaining notes are on the crystal's structure and ground state.", "The gap of a halide in r²SCAN is typically 25 to 35% too narrow, by our tests."], "caution": "Some of these results are doubtful; see the notes after them.", "structure": {"cell": {"a": 6.009, "b": 11.808, "c": 5.027, "beta": 87.19}, "sites": [["In", "2a", 0, 0, 0], ["Ga", "2b", 0, 0.348, 0.5], ["Hf", "2b", 0, 0.6941, 0.5], ["F", "4c", 0.1229, 0.5785, 0.2514], ["F", "4c", 0.1261, 0.8201, 0.2625], ["F", "4c", 0.2034, 0.2063, 0.3262]], "relaxed_in": "r²SCAN", "starting_structure": "a calculated one from the Alexandria database"}, "values": {"powder_d_pm_per_V": 0.64, "largest_d_with_pump_and_harmonic_polarised_alike_pm_per_V": 0.94, "light_polarised_for_that_d": "at θ = 67° from z and φ = 144° from x", "d_pm_per_V": {"d14": -0.6, "d16": 0.56, "d22": -0.42, "d23": -0.25}, "refractive_indices_for_light_polarised": {"at θ = 19° from z and φ = 0° from x": 1.62, "along b": 1.659, "at θ = 71° from z and φ = 180° from x": 1.693}, "miller_ratio_pm_per_V": 0.12}, "ground_state": {"method": "r²SCAN", "program": "dft", "energy_above_hull_meV_per_atom": 167, "magnetic_order": "none"}, "notes_on_the_results": {"notes": ["A vibration at Γ is imaginary, at 57i cm⁻¹, so in r²SCAN the crystal would distort, unless zero-point motion or heat holds it. The values are for the structure as it stands.", "The remaining notes are on the crystal's structure and ground state.", "The crystal's relaxation moved far from the starting structure."]}, "run_times": {"this_property": ["r²SCAN DFPT Raman tensors and χ⁽²⁾ with their ground state (9 atoms, 3×3×3 k-mesh, 4×4×4 k-mesh for the density and further k-points of its own for the field's response): 1.9 min on 16 vCPUs (Intel Xeon)."]}}